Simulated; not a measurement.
{"material": "amorphous SiO₂/largely crystalline HfO₂ with an oxide layer of Be, at 3.6×10¹⁴ cations/cm²", "family": "thinner and thicker dipole layers between amorphous silica and largely crystalline hafnia", "design": {"dopant": "Be", "codopant": null, "share": 50, "cations": 4}, "added_cations_1e14_per_cm2": {"Be": 3.63}, "method": "Learned potentials made this structure. NEP89 quenched the two films, and PET-MAD relaxed them, and then, with every mass set to 25 u, melted the middle of the stack at 5000 K, held it at 3200 K for 4.5 ps, cooled it to 1400 K in 9 ps and then to 100 K, and relaxed it. r²SCAN at 500 eV (PAW, Γ point, dipole correction) then relaxed it for up to 12 steps, towards 0.12 eV/Å. Atoms tagged 0 stayed where the potentials put them, and those tagged 2 moved as one body. The undoped stacks' and crystalline oxides' values were calculated beforehand in the DFT code, with the same PAW files. A threshold shift is the vacuum step of a blank, which is the same stack with a layer of HfO₂, less this stack's. The blank's layer has as many cations as this one. What HSE06 adds to the blank is taken from a blank with eight. No cell was tested for whether bonds still join the silica to the hafnia.", "check_against_measurements": "At this dose the method failed its check. With La, Al and Y, mean shifts from the blank were 0.165 V off, where predicting no shift gives 0.166, though the three came out in the measured order. From the stack with no layer, which wasn't the check's zero, they were 0.05 V off. The measured values were interpolated or scaled from other doses, and the other elements and quantities are unchecked at this one. No measured shift was compared for Be.", "limits": "There is no silicon channel, gate metal or fixed charge, and the layer was put at the interface by hand. The potentials have no explicit long-range electrostatics. PET-MAD's energies favour large dipoles more than r²SCAN's do, so it probably exaggerates differences between layers. The slab's free faces can set its gap. The melt's height is fixed by an assumed volume for each oxide, which the added thickness mostly repeats.", "note": "This is one small glass. Its step scatters from glass to glass by 0.6 to 1.2 V, depending on the layer, so only the mean of many is a prediction. A state's shares are as the DFT code divides it among the atoms, and another division would give other shares.", "zero_of_the_shifts": "The blank only adds HfO₂ to HfO₂, which should shift nothing, yet its vacuum step lies 0.21 ± 0.05 V from that of the stack with no layer, for an unknown cause. So the zero of these shifts is unsure by about that much, and those from the blank were mostly more negative than the measured ones.", "threshold_shift_of_all_cells_V": {"mean": 0.007, "standard_error": 0.064, "cells": 128, "mean_from_the_stack_with_no_layer": 0.22}, "r2SCAN": {"vacuum_step_hafnia_less_silica_eV": -2.336, "slab_gap_eV": 3.404, "highest_filled_state_shares": {"O": 0.94, "Si": 0.03, "Hf": 0.01, "Be": 0.02}, "lowest_empty_state_shares": {"O": 0.4, "Si": 0.0, "Hf": 0.6, "Be": 0.0}, "threshold_shift_V": 0.889, "largest_force_left_eV_per_angstrom": 0.087, "dopants": {"Be": {"effective_coordination_number": 2.81, "oxygen_bond_angstrom": 1.551, "share_of_its_oxygens_on_Si": 0.75, "share_of_its_oxygens_on_Hf": 0.42}}, "Si_O_Si_bridges": 43, "oxygens_on_one_Si": 10, "O_O_bonds": 0}, "structure_from_the_learned_potentials": {"cell_angstrom": [10.5, 10.5, 27.0], "elements": "O Si O O O O Si O O O Si O O Si O O Si Si Si O O Si O O O Si Si O Si O O O Si O O Si Si O O Si O Si O Si O O O O Si Si O O Si O O Si O O Si O O O O O O O Si O O O Si O O O Hf O O O O O Hf O O Hf O O Hf O O O Hf O O O Hf O O O Hf O Hf O O O O O O O O O O O Hf O O Hf Hf Hf O O Hf O O Hf Hf Hf Hf Hf Hf Hf O O O Hf Hf Hf O O O O O O Hf O O Be O Be O Be Be O", "tags": "01001000101100110111010010110011010010011000100000010010000101110110111111221222111211221221211221211122211212222211212222212122211111112111121211111111", "positions_angstrom": [[7.891, 5.193, 6.378], [9.34, 1.748, 10.414], [6.822, 0.282, 8.107], [1.609, 0.13, 8.058], [1.806, 1.512, 10.362], [0.536, 1.276, 5.936], [8.693, 3.921, 7.042], [8.406, 7.182, 8.079], [3.736, 8.593, 12.43], [0.491, 7.145, 7.971], [8.956, 4.627, 10.208], [7.811, 1.787, 9.913], [2.058, 3.404, 5.428], [9.74, 7.282, 9.018], [9.759, 6.049, 10.085], [8.52, 8.716, 12.151], [4.563, 2.6, 8.316], [3.499, 8.248, 14.13], [3.664, 4.815, 11.431], [6.982, 4.887, 13.827], [5.439, 8.671, 7.811], [9.817, 9.333, 11.408], [3.94, 5.146, 5.289], [1.858, 6.798, 5.698], [3.858, 7.53, 10.047], [4.308, 0.776, 5.988], [6.627, 5.428, 12.343], [2.154, 9.141, 14.55], [6.03, 9.64, 8.961], [7.02, 7.79, 5.905], [6.033, 9.737, 12.423], [3.766, 0.757, 12.013], [7.302, 1.797, 8.374], [9.892, 8.644, 9.9], [4.41, 7.724, 5.543], [0.564, 7.515, 6.375], [7.083, 8.55, 12.816], [9.622, 7.086, 5.747], [4.414, 2.258, 5.239], [3.197, 1.975, 11.065], [9.595, 0.481, 11.376], [1.221, 1.483, 8.86], [6.127, 2.892, 8.414], [3.434, 6.524, 6.025], [5.198, 4.813, 11.969], [3.928, 3.719, 7.362], [5.436, 10.142, 5.63], [4.317, 1.161, 7.579], [8.194, 6.815, 6.498], [3.628, 3.622, 5.773], [8.135, 2.38, 7.09], [4.567, 9.188, 14.969], [0.884, 2.815, 6.357], [3.536, 6.479, 7.635], [10.126, 1.452, 9.036], [1.424, 10.497, 6.436], [8.848, 4.271, 8.602], [2.868, 0.084, 5.7], [5.616, 8.594, 6.194], [9.659, 3.297, 10.895], [0.703, 9.109, 6.117], [7.318, 8.764, 14.441], [3.026, 3.359, 11.878], [4.903, 10.083, 10.073], [10.112, 3.799, 6.268], [4.144, 2.306, 9.825], [4.288, 6.319, 9.073], [1.507, 2.741, 7.873], [7.018, 8.638, 9.738], [0.604, 9.03, 12.304], [4.614, 9.902, 11.667], [5.896, 6.217, 8.886], [1.337, 0.792, 16.123], [6.529, 3.532, 17.557], [10.163, 0.702, 20.232], [8.416, 10.086, 19.945], [10.076, 1.004, 18.091], [6.664, 9.764, 21.756], [8.414, 7.362, 19.753], [8.411, 2.112, 19.745], [10.196, 4.924, 16.41], [3.379, 6.731, 14.608], [4.708, 3.677, 15.674], [4.912, 8.616, 21.334], [10.129, 6.162, 18.116], [1.377, 3.798, 15.926], [1.412, 8.618, 21.337], [1.412, 4.839, 19.947], [4.866, 0.97, 16.025], [4.912, 10.087, 19.942], [8.412, 3.363, 21.331], [5.152, 6.085, 16.221], [8.413, 4.837, 19.945], [10.427, 8.754, 17.653], [8.535, 7.472, 17.687], [3.164, 2.071, 21.701], [3.167, 7.322, 21.71], [3.053, 8.671, 17.338], [6.663, 5.951, 20.236], [3.146, 0.946, 18.005], [9.956, 10.332, 16.414], [1.294, 6.281, 16.123], [4.91, 4.838, 19.946], [6.659, 7.323, 21.704], [6.662, 2.071, 21.699], [3.16, 6.166, 18.005], [8.837, 6.7, 15.848], [4.909, 7.363, 19.75], [10.029, 9.056, 14.802], [4.91, 2.112, 19.745], [10.159, 2.07, 21.704], [1.412, 10.088, 19.944], [3.162, 0.702, 20.23], [1.409, 7.365, 19.755], [10.187, 3.48, 17.837], [8.297, 2.403, 17.57], [8.414, 8.615, 21.336], [3.148, 5.106, 16.074], [3.161, 9.764, 21.757], [1.409, 2.115, 19.747], [4.911, 3.363, 21.331], [10.164, 9.762, 21.76], [10.16, 7.32, 21.713], [1.445, 7.486, 17.667], [10.162, 5.953, 20.239], [1.434, 2.384, 17.551], [1.411, 3.365, 21.333], [6.664, 0.7, 20.229], [3.161, 5.953, 20.238], [6.529, 10.179, 16.008], [8.223, 9.131, 16.657], [3.152, 3.519, 17.686], [6.665, 1.019, 18.01], [6.474, 4.658, 15.723], [4.915, 7.391, 17.676], [4.856, 2.368, 17.533], [6.662, 4.511, 21.759], [6.781, 6.501, 18.119], [8.32, 1.052, 15.991], [8.449, 3.94, 16.052], [2.842, 6.05, 12.012], [10.162, 4.51, 21.761], [3.167, 10.296, 16.184], [3.16, 4.511, 21.761], [3.749, 4.941, 9.8], [0.729, 9.039, 13.807], [6.524, 7.069, 12.464], [8.705, 8.209, 15.11], [7.687, 4.994, 11.161], [6.872, 7.306, 9.055], [3.291, 7.353, 11.414], [5.78, 9.074, 17.375]]}, "structure_after_r2SCAN": {"cell_angstrom": [10.5, 10.5, 27.0], "elements": "O Si O O O O Si O O O Si O O Si O O Si Si Si O O Si O O O Si Si O Si O O O Si O O Si Si O O Si O Si O Si O O O O Si Si O O Si O O Si O O Si O O O O O O O Si O O O Si O O O Hf O O O O O Hf O O Hf O O Hf O O O Hf O O O Hf O O O Hf O Hf O O O O O O O O O O O Hf O O Hf Hf Hf O O Hf O O Hf Hf Hf Hf Hf Hf Hf O O O Hf Hf Hf O O O O O O Hf O O Be O Be O Be Be O", "tags": "01001000101100110111010010110011010010011000100000010010000101110110111111221222111211221221211221211122211212222211212222212122211111112111121211111111", "positions_angstrom": [[7.891, 5.193, 6.378], [9.332, 1.792, 10.412], [6.822, 0.282, 8.107], [1.609, 0.13, 8.058], [1.807, 1.564, 10.369], [0.536, 1.276, 5.936], [8.693, 3.921, 7.042], [8.406, 7.182, 8.079], [3.819, 8.727, 12.234], [0.491, 7.145, 7.971], [8.924, 4.662, 10.191], [7.804, 1.797, 9.915], [2.058, 3.404, 5.428], [9.74, 7.282, 9.018], [9.753, 6.075, 10.1], [8.648, 8.695, 12.051], [4.563, 2.6, 8.316], [3.642, 8.455, 13.903], [3.655, 4.92, 11.397], [7.166, 5.108, 13.7], [5.439, 8.671, 7.811], [9.899, 9.383, 11.282], [3.94, 5.146, 5.289], [1.858, 6.798, 5.698], [3.971, 7.571, 9.958], [4.308, 0.776, 5.988], [6.627, 5.594, 12.263], [2.3, 9.331, 14.335], [6.03, 9.64, 8.961], [7.02, 7.79, 5.905], [6.14, 9.907, 12.246], [3.823, 0.875, 11.999], [7.302, 1.797, 8.374], [9.883, 8.707, 9.782], [4.41, 7.724, 5.543], [0.564, 7.515, 6.375], [7.162, 8.7, 12.648], [9.622, 7.086, 5.747], [4.414, 2.258, 5.239], [3.19, 2.07, 11.058], [9.613, 0.517, 11.367], [1.221, 1.483, 8.86], [6.127, 2.892, 8.414], [3.434, 6.524, 6.025], [5.156, 4.99, 12.048], [3.928, 3.719, 7.362], [5.436, 10.142, 5.63], [4.317, 1.161, 7.579], [8.194, 6.815, 6.498], [3.628, 3.622, 5.773], [8.135, 2.38, 7.09], [4.72, 9.392, 14.698], [0.884, 2.815, 6.357], [3.536, 6.479, 7.635], [10.126, 1.486, 9.044], [1.424, 10.497, 6.436], [8.848, 4.271, 8.602], [2.868, 0.084, 5.7], [5.616, 8.594, 6.194], [9.608, 3.341, 10.917], [0.703, 9.109, 6.117], [7.474, 9.048, 14.24], [3.028, 3.46, 11.863], [4.88, 10.178, 9.982], [10.112, 3.799, 6.268], [4.14, 2.358, 9.824], [4.36, 6.327, 9.017], [1.507, 2.741, 7.873], [6.991, 8.633, 9.759], [0.777, 9.08, 12.04], [4.676, 10.049, 11.57], [5.957, 6.208, 8.794], [1.642, 1.138, 15.743], [6.856, 3.865, 17.314], [10.466, 1.057, 19.846], [8.718, 10.441, 19.559], [10.378, 1.362, 17.712], [6.966, 10.119, 21.37], [8.717, 7.718, 19.366], [8.714, 2.468, 19.359], [10.521, 5.258, 16.047], [3.558, 6.922, 14.288], [5.061, 4.073, 15.488], [5.215, 8.972, 20.948], [10.418, 6.521, 17.741], [1.698, 4.125, 15.574], [1.715, 8.973, 20.951], [1.714, 5.195, 19.561], [5.147, 1.298, 15.642], [5.215, 10.442, 19.556], [8.715, 3.719, 20.945], [5.388, 6.539, 15.83], [8.716, 5.193, 19.559], [10.754, 9.116, 17.25], [8.825, 7.828, 17.309], [3.467, 2.426, 21.315], [3.47, 7.678, 21.324], [3.349, 9.029, 17.049], [6.966, 6.306, 19.85], [3.457, 1.28, 17.635], [10.262, 10.687, 16.026], [1.561, 6.623, 15.781], [5.213, 5.194, 19.56], [6.962, 7.678, 21.318], [6.964, 2.427, 21.313], [3.447, 6.508, 17.641], [9.071, 7.054, 15.477], [5.212, 7.719, 19.364], [10.206, 9.404, 14.437], [5.213, 2.468, 19.359], [10.462, 2.425, 21.318], [1.715, 10.443, 19.558], [3.465, 1.057, 19.844], [1.712, 7.721, 19.369], [10.524, 3.844, 17.492], [8.634, 2.764, 17.206], [8.717, 8.971, 20.95], [3.441, 5.435, 15.756], [3.464, 10.119, 21.371], [1.712, 2.47, 19.361], [5.214, 3.719, 20.945], [10.467, 10.118, 21.374], [10.463, 7.676, 21.327], [1.735, 7.836, 17.297], [10.465, 6.309, 19.853], [1.741, 2.719, 17.18], [1.714, 3.721, 20.947], [6.967, 1.056, 19.843], [3.464, 6.309, 19.852], [6.873, 10.61, 15.74], [8.532, 9.535, 16.386], [3.432, 3.841, 17.39], [6.982, 1.354, 17.606], [6.81, 5.137, 15.622], [5.172, 7.802, 17.293], [5.15, 2.724, 17.157], [6.964, 4.867, 21.373], [7.087, 6.767, 17.679], [8.644, 1.428, 15.616], [8.762, 4.308, 15.769], [2.772, 6.166, 11.859], [10.465, 4.866, 21.375], [3.449, 10.627, 15.837], [3.463, 4.867, 21.375], [3.836, 4.968, 9.781], [0.931, 9.237, 13.527], [6.524, 7.238, 12.368], [8.919, 8.544, 14.75], [7.609, 5.079, 11.052], [6.893, 7.322, 9.01], [3.306, 7.45, 11.269], [6.102, 9.442, 17.053]]}, "run_times": ["melt and quench of 2 cells with the learned potential PET-MAD, 64 runs (152 atoms): 2,042 to 4,110 s each on 4 vCPUs (AMD EPYC, Intel Xeon).", "r²SCAN relaxation, 128 runs (152 atoms): 95 to 919 s each on 16 vCPUs (AMD EPYC, Intel Xeon).", "HSE06 single point, 4 runs (152 atoms): 384 to 696 s each on 16 vCPUs (AMD EPYC, Intel Xeon)."]}